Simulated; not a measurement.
{"formula": "ZnAs", "space_group": "Pbca", "property": "relaxed structure and formation energy", "method": {"name": "r²SCAN", "program": "dft", "known_error": "On compounds other than oxides and halides in our tests, it missed measured formation enthalpies by 0.06 eV per atom and volumes by 1.6% on average. Its competing phases and elements may have used any of our builds. Put on one zero, their energies agreed within 0.13 meV per atom in nine of ten, but about one magnetic run in fifty ended in another state."}, "notes": ["A learned potential took the relaxation's first steps, and DFT finished it. No distortion of lower symmetry was looked for, except any that an order of spins or orbitals brings, so the crystal may be unstable against one.", "The hull is built from a list of measured and predicted phases of these elements, in the same method. Most of those were relaxed by a learned potential and then loosely by DFT, which in a few left the potential's cell as it was.", "The formation energy is relative to hcp Zn and black As (not its usual form).", "Our list of phases has no other structure of this formula, so none was compared."], "caution": "Some of these results are doubtful; see the notes after them.", "values": {"formation_energy_eV_per_atom": -0.198, "energy_above_hull_meV_per_atom": 23, "cohesive_energy_eV_per_atom": 2.37, "band_gap_eV": 0.62, "gap_is_direct": false, "least_direct_gap_eV": 1.03, "density_g_per_cm3": 6.0, "volume_Å3_per_atom": 19.43, "magnetic_order": "none", "dimensions_of_bonding": 3, "is_polar": false, "nearest_neighbours_Å": {"As–As": 2.43, "Zn–As": 2.47}, "neighbours": {"Zn": "4 As at 2.47 to 2.66 Å and 1 Zn at 2.65 Å [ZnAs₄, with angles of 89 to 132°]", "As": "1 As at 2.43 Å and 4 Zn at 2.47 to 2.66 Å"}, "lowest_mixture_of_other_formulas": [{"formula": "Zn3As2", "space_group": "I4_1/acd", "share_of_atoms": 0.625, "formation_energy_eV_per_atom": -0.221, "structure_is_from": "the Materials Project"}, {"formula": "ZnAs2", "space_group": "P2_1/c", "share_of_atoms": 0.375, "formation_energy_eV_per_atom": -0.223, "structure_is_from": "the Materials Project"}], "energy_above_that_mixture_meV_per_atom": 23}, "measured": ["Measured at 300 K: a = 5.673 Å, b = 7.275 Å and c = 7.557 Å (Fischer et al., Inorganic Chemistry, 2014; COD 4340532). The relaxed volume is 0.3% smaller. In the measured cell, the relaxed fractional coordinates put every atom within 0.06 Å of its measured place. One Zn atom's nearest Zn in the measured crystal lies at 2.73 Å, and in the relaxed one those two lie 2.65 Å apart. Either the calculation or the measurement may be at fault, since published coordinates are often much less sure than the cell.", "Measured: band gap 0.9 eV (diffuse reflectance).", "Measured: volume 19.46 Å³/atom (100 K, diffraction).", "Measured: volume 19.49 Å³/atom (300 K, diffraction)."], "structure": {"cell": {"a": 5.676, "b": 7.24, "c": 7.563}, "sites": [["Zn", "8c", 0.0361, 0.1149, 0.1333], ["As", "8c", 0.1367, 0.5738, 0.8991]], "relaxed_in": "r²SCAN", "before_relaxation": {"source": "a measured one from the Crystallography Open Database", "space_group": "Pbca", "cell": {"a": 5.673, "b": 7.275, "c": 7.557}, "sites": [["Zn", "8c", 0.0414, 0.1202, 0.1355], ["As", "8c", 0.1382, 0.5727, 0.8992]]}}, "notes_on_the_results": {"notes": ["With a gap as narrow as this crystal's, r²SCAN can put the wrong valley lowest, as it does in Ge.", "Through its 4 As, Zn shares an edge with 1 Zn, and corners with 10 Zn (Zn–As–Zn 81 to 143°).", "The relaxed crystal is itself among the listed phases, one from the Materials Project, and the Materials Project or the COD lists a sample in its space group.", "No moments survive from a start with parallel spins.", "The band gap is indirect, from a point near k = (0.45, 0, 0) to a point near k = (0.28, 0.24, 0.12). At their nearest, the two edges' k-points lie 0.30 Å⁻¹ apart. The least direct gap lies at a point near k = (0.47, 0, 0). Here k is in the reciprocal axes of the conventional cell.", "At its size, the gap in r²SCAN is typically 20 to 40% too narrow, by our tests, and can be under half the real one."]}, "run_times": {"relaxation_and_ground_state": ["r²SCAN single point, 3 runs (16 atoms): from 16 s (120 k-points) to 19 s (128 k-points) on 4 vCPUs (AMD EPYC), summing to 53 s.", "r²SCAN relaxation (16 atoms, 72 k-points, 5 steps): 10 s on 16 vCPUs (AMD EPYC).", "r²SCAN single point with band energies, 3 runs (16 atoms, 72 k-points): from 9 s (bands at 44 k-points) to 11 s (bands at 45 k-points) on 16 vCPUs (AMD EPYC), summing to 31 s.", "Together these used 14 vCPU-minutes."]}}